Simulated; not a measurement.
{"formula": "Mg2ZnGa9", "space_group": "P4/mmm", "property": "optical response and colour of a metal", "method": {"name": "r²SCAN", "program": "dft", "known_error": "In our tests on 21 metals, its reflectance near 633 nm missed the measured one by 4 percentage points in the median, but by 19 to 28 in copper, TiN and AuAl₂, and in an earlier test by 38 in VN."}, "notes": ["The spectrum is that of independent particles, without local fields or spin–orbit coupling. The free electrons' damping isn't calculated, but taken as 0.1 eV. The transitions between bands are smeared by 0.1 eV, and their lifetimes, which would smooth peaks and dips, are left out.", "A reflectance is a flat surface's at normal incidence, and the colour is that of its mirror reflection in daylight. They and ε are means over polarisations. The film is free-standing and has that mean ε, and the sunlight is AM1.5G. The sphere is far smaller than the wavelength, and a value for a range is a mean over photon energy.", "The lowest plasmon is taken as the first energy at which ε₁ rises through zero with an ε₂ under 2, or under 5 if that zero is sharp. The strongest peak of energy loss can lie far higher. Over 8 eV ε₁ often grazes zero, so the plasmon can be many eV wide, and another zero could have counted. Its energy hasn't been tested against measurement."], "values": {"unscreened_plasma_energy_of_free_electrons_eV": 9.0, "least_unscreened_plasma_energy_over_polarisations_eV": 8.42, "polarisation_of_plasmon_and_onset": "none, as they are those of the mean ε", "lowest_plasmon_eV": 13.7, "interband_onset_eV": null, "reflectance_percent": {"450 nm": 90, "550 nm": 89, "633 nm": 90, "650 nm": 90}, "permittivity_at_633_nm": {"ε1": -51, "ε2": 21}, "interband_ε2": {"0.5 eV": 159, "0.75 eV": 159, "1 eV": 142, "1.25 eV": 72, "1.5 eV": 41, "2 eV": 19, "3 eV": 6.7, "5 eV": 1.5}, "plasmonic_quality_−ε1/ε2_at_633_nm": 2.4, "colour_CIELAB": {"L*": 96, "a*": 1, "b*": 0, "C*": 1}, "sunlight_absorbed_by_an_opaque_piece_percent": 10, "daylight_through_a_10_nm_film_percent": 9, "width_of_hyperbolic_range_eV": 0.0, "absorption_of_a_small_sphere_in_water_um2_per_um3": {"400 to 700 nm": 3.0, "700 to 1350 nm": 0.71}, "mean_interband_ε2_from_800_to_2500_nm": 114}, "structure": {"cell": {"a": 4.105, "c": 12.459}, "sites": [["Mg", "2g", 0, 0, 0.3324], ["Zn", "1a", 0, 0, 0], ["Ga", "1c", 0.5, 0.5, 0], ["Ga", "2e", 0, 0.5, 0.5], ["Ga", "2h", 0.5, 0.5, 0.3353], ["Ga", "4i", 0, 0.5, 0.1618]], "relaxed_in": "r²SCAN", "starting_structure": "a calculated one from the Alexandria database"}, "ground_state": {"method": "r²SCAN", "program": "dft", "energy_above_hull_meV_per_atom": 100, "magnetic_order": "none"}, "notes_on_the_results": {"notes": ["The free electrons' plasma energy is 9.00 eV (9.3 across c and 8.4 along c). With the transitions between bands, the lowest plasmon lies at 13.70 eV, where the mean ε₁ rises through zero and ε₂, with the free electrons' part, is 0.10.", "The mean ε₂ of the transitions between bands is already over 1 at 0.3 eV, the lowest energy that is looked at, so no onset is given. A clear window, in which it stays under 1 just above the plasmon, is looked for only where the plasmon lies under 5 eV.", "The absorption of a small sphere of it in water has no strong, clear peak between 0.5 and 5 eV, but rises to 35 μm² per μm³ by 5 eV. The sphere's plasmon needs ε₁ near −3.5 and a small ε₂."]}, "run_times": {"this_property": ["r²SCAN single point with independent-particle optics (12 atoms, 288 k-points, 142 bands, k·p interpolation between the k-points): 3.0 min on 4 vCPUs (AMD EPYC)."]}}